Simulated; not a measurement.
{"formula": "Lu15ScO24", "space_group": "C2", "property": "large polarons", "method": {"name": "r²SCAN, by Fröhlich's model and Feynman's solution of it, from the band masses, the Born charges and the vibrations at Γ", "program": "dft", "known_error": "In our tests on six simple semiconductors and halides, the electrons' coupling lay within 20% of the value that follows from measurements in five (listed by Devreese, arXiv:cond-mat/0004497) and was half of it in CuCl (whose measured phonon we took from memory), and holes, edges of d or f bands and compounds of Pb, Bi or Po weren't tested."}, "notes": ["r²SCAN puts lutetium's filled 4f level too high, which may make the holes too heavy. In our tests on 66 wide-gap oxides of Lu, their conductivity mass in r²SCAN was typically 1.5 times that on HSE06's bands, and in 20 it was over twice that.", "Masses are in electron masses, at the polar phonons' energy from each band edge, and α is the Fröhlich coupling. The model leaves out short-range forces, which can trap a carrier whatever its α.", "The remaining notes are on the crystal's structure and ground state.", "The gap in r²SCAN is typically 20 to 30% too narrow, by our tests."], "values": {"electron_frohlich_coupling": 1.69, "electron_polaron_binding_meV": 122, "electron_polaron_mass_m_e": 0.64, "hole_frohlich_coupling": 4.29, "hole_polaron_binding_meV": 322, "hole_polaron_mass_m_e": 12, "mean_longitudinal_polar_phonon_meV": 70}, "structure": {"cell": {"a": 14.585, "b": 10.322, "c": 10.327, "beta": 134.9}, "sites": [["Lu", "2a", 0, -0.0006, 0], ["Lu", "2a", 0, 0.5, 0], ["Lu", "2b", 0, 0.0658, 0.5], ["Lu", "4c", 0.0004, 0.7814, 0.7491], ["Lu", "4c", 0.0014, 0.2846, 0.75], ["Lu", "4c", 0.2157, 0.5337, 0.4672], ["Lu", "4c", 0.2178, 0.0324, 0.9685], ["Lu", "4c", 0.2488, 0.2844, 0.7155], ["Lu", "4c", 0.249, 0.7815, 0.781], ["Sc", "2b", 0, 0.5666, 0.5], ["O", "4c", 0.0938, 0.4173, 0.4893], ["O", "4c", 0.0978, 0.1533, 0.9892], ["O", "4c", 0.0979, 0.6531, 0.2063], ["O", "4c", 0.0978, 0.9123, 0.706], ["O", "4c", 0.1269, 0.6364, 0.7748], ["O", "4c", 0.1298, 0.1429, 0.4767], ["O", "4c", 0.1302, 0.4245, 0.9788], ["O", "4c", 0.1303, 0.9246, 0.2834], ["O", "4c", 0.1376, 0.6837, 0.5202], ["O", "4c", 0.1416, 0.8794, 0.0211], ["O", "4c", 0.1427, 0.1847, 0.7629], ["O", "4c", 0.1426, 0.3797, 0.2645]], "relaxed_in": "r²SCAN", "starting_structure": "a guess, made by putting other elements into another crystal's structure, and relaxing or resizing it with learned potentials"}, "ground_state": {"method": "r²SCAN", "program": "dft", "energy_above_hull_meV_per_atom": 4, "magnetic_order": "none"}, "notes_on_the_results": {"notes": ["ε∞ is 3.90 and ε₀ is 13.0, and 1/ε∞ − 1/ε₀, as a mean over directions, is 0.179. The longitudinal polar modes that screen most lie at about 72 meV.", "Electrons, at Γ: the conductivity mass is 0.47, and α uses ⟨√m⟩² = 0.46. Summed over the polar modes, α is 1.69, and with a mean phonon of 70 meV the length √(ħ/2mω) is 10.9 Å. The polaron is bound by 122 meV, and its mass is 0.64.", "Holes, at Γ: the conductivity mass is 4.0, and α uses ⟨√m⟩² = 3.0, over 3 bands. Summed over the polar modes, α is 4.29, and with a mean phonon of 70 meV the length √(ħ/2mω) is 4.3 Å. The polaron is bound by 322 meV, and its mass is 12. The bands' mixing, which is left out, would make the polaron heavier. By direction and band, the masses run from about 0.72 to 5.7 or more, so one mass stands for them only roughly. So heavy a carrier, with so short a length, may really be a small polaron, which this model doesn't describe. The band is no ellipsoid, and by a rough estimate its warping could change the polaron's mass by a tenth to a fifth.", "Each band within 0.12 eV of an edge is calculated out to 0.4 Å⁻¹ from it, and interpolated smoothly between the calculated directions. The conductivity mass is from the carriers' mean squared speed in those bands, by Boltzmann's weights. Their kT is set to two fifths of the phonons' energy, so that a parabolic band's current would be carried at that energy.", "For the coupling and the range of masses, a band is taken as a parabola in each direction, which understates α and the polaron's mass where it flattens further out. Where it doesn't reach the phonons' energy, the parabola is fitted where it comes nearest to that, and is rough. In the coupling, a split-off band counts by its Boltzmann factor at 300 K, or is left out if it's over 0.04 eV away and flat in some direction. A polaron's mass is the conductivity mass times the factor that Feynman's whole solution gives for the ellipsoid that best fits its band."]}, "run_times": {"this_property": ["r²SCAN DFPT Γ-point phonons, permittivity and Born charges with their ground state (40 atoms, 24 k-points, further k-points of its own for the field's response): 13 min on 16 vCPUs (Intel Xeon).", "r²SCAN single point with band energies (40 atoms, 24 k-points, bands at 105 k-points): 1.7 min on 16 vCPUs (Intel Xeon).", "Together these used 3.8 vCPU-hours."]}}